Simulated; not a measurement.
{"series": "A radical breaks one of a surface atom's bonds (the etchant: X; the surface: Ge(111), with one H on each top Ge atom; the site: 1; the bond: to *Ge (a back bond); the atom's end groups: X₃; the atom's bonds to the solid: 1; the atom that the radical attacks: the reacting one; the added atom: Ge)", "what_changes": "the halogen X", "about": "These values are gathered from the members' own records, and the series may have further members that aren't given here. A pair of members is compared in the methods that have both. The methods disagree on it if two put it in opposite orders, each by more than any stated margin, and it's otherwise too close to tell if one is within that margin. Signs are counted likewise. A percentage is null where the mean size is within the margin. Agreement between methods doesn't show that they're right.", "quantities": [{"quantity": "the barrier from the lowest earlier minimum on the surface to the saddle, in eV", "methods_and_checks": [{"for": ["F", "Cl", "I"], "about": "Plane-wave PAW DFT on slabs in the DFT code, with no zero-point terms. A learned potential proposed the structures, r²SCAN+rVV10 converged them, and any other method is a single point on those. For five abstractions of H from silanes and germane by H or Br atoms in the gas, whose measured activation energies are 0.03 to 0.22 eV, r²SCAN+rVV10 and HSE06-D3(BJ) gave no barrier, and CCSD(T) on r²SCAN+rVV10's paths was 67% too low, so all missed our mark. The highest step of one atom's removal didn't predict the measured activation energies of eight whole etches of Si and SiO₂, and missed our mark. Three of those, all by halogens or their atoms, had a stage for which no path to a stable product was found, and the other five were off by 0.8 eV on average (about 80%). RPBE has no dispersion term, so can put a state that dispersion binds, as it does a large adsorbed molecule, far too high. The methods' agreement is therefore also counted without it."}, {"for": ["Br"], "about": "Plane-wave PAW DFT on slabs in the DFT code, with no zero-point terms. A learned potential proposed the structures, r²SCAN+rVV10 converged them, and any other method is a single point on those. For five abstractions of H from silanes and germane by H or Br atoms in the gas, whose measured activation energies are 0.03 to 0.22 eV, r²SCAN+rVV10 and HSE06-D3(BJ) gave no barrier, and CCSD(T) on r²SCAN+rVV10's paths was 67% too low, so all missed our mark. The highest step of one atom's removal didn't predict the measured activation energies of eight whole etches of Si and SiO₂, and missed our mark. Three of those, all by halogens or their atoms, had a stage for which no path to a stable product was found, and the other five were off by 0.8 eV on average (about 80%). RPBE has no dispersion term, so can put a state that dispersion binds, as it does a large adsorbed molecule, far too high. The methods' agreement is therefore also counted without it. A value “on a cluster” is a hybrid's on the slab, corrected to the named method on a cluster that is cut from it, and so isn't independent of that hybrid's."}]}, {"quantity": "the largest rise on the whole way from the reactants to the products, any desorption included, in eV", "methods_and_checks": [{"for": ["F", "Cl", "I"], "about": "Plane-wave PAW DFT on slabs in the DFT code, with no zero-point terms. A learned potential proposed the structures, r²SCAN+rVV10 converged them, and any other method is a single point on those. For five abstractions of H from silanes and germane by H or Br atoms in the gas, whose measured activation energies are 0.03 to 0.22 eV, r²SCAN+rVV10 and HSE06-D3(BJ) gave no barrier, and CCSD(T) on r²SCAN+rVV10's paths was 67% too low, so all missed our mark. The highest step of one atom's removal didn't predict the measured activation energies of eight whole etches of Si and SiO₂, and missed our mark. Three of those, all by halogens or their atoms, had a stage for which no path to a stable product was found, and the other five were off by 0.8 eV on average (about 80%). RPBE has no dispersion term, so can put a state that dispersion binds, as it does a large adsorbed molecule, far too high. The methods' agreement is therefore also counted without it."}, {"for": ["Br"], "about": "Plane-wave PAW DFT on slabs in the DFT code, with no zero-point terms. A learned potential proposed the structures, r²SCAN+rVV10 converged them, and any other method is a single point on those. For five abstractions of H from silanes and germane by H or Br atoms in the gas, whose measured activation energies are 0.03 to 0.22 eV, r²SCAN+rVV10 and HSE06-D3(BJ) gave no barrier, and CCSD(T) on r²SCAN+rVV10's paths was 67% too low, so all missed our mark. The highest step of one atom's removal didn't predict the measured activation energies of eight whole etches of Si and SiO₂, and missed our mark. Three of those, all by halogens or their atoms, had a stage for which no path to a stable product was found, and the other five were off by 0.8 eV on average (about 80%). RPBE has no dispersion term, so can put a state that dispersion binds, as it does a large adsorbed molecule, far too high. The methods' agreement is therefore also counted without it. A value “on a cluster” is a hybrid's on the slab, corrected to the named method on a cluster that is cut from it, and so isn't independent of that hybrid's."}]}, {"quantity": "the saddle's energy from the gas, in eV", "methods_and_checks": [{"for": ["F", "Cl", "I"], "about": "Plane-wave PAW DFT on slabs in the DFT code, with no zero-point terms. A learned potential proposed the structures, r²SCAN+rVV10 converged them, and any other method is a single point on those. For five abstractions of H from silanes and germane by H or Br atoms in the gas, whose measured activation energies are 0.03 to 0.22 eV, r²SCAN+rVV10 and HSE06-D3(BJ) gave no barrier, and CCSD(T) on r²SCAN+rVV10's paths was 67% too low, so all missed our mark. The highest step of one atom's removal didn't predict the measured activation energies of eight whole etches of Si and SiO₂, and missed our mark. Three of those, all by halogens or their atoms, had a stage for which no path to a stable product was found, and the other five were off by 0.8 eV on average (about 80%). RPBE has no dispersion term, so can put a state that dispersion binds, as it does a large adsorbed molecule, far too high. The methods' agreement is therefore also counted without it."}, {"for": ["Br"], "about": "Plane-wave PAW DFT on slabs in the DFT code, with no zero-point terms. A learned potential proposed the structures, r²SCAN+rVV10 converged them, and any other method is a single point on those. For five abstractions of H from silanes and germane by H or Br atoms in the gas, whose measured activation energies are 0.03 to 0.22 eV, r²SCAN+rVV10 and HSE06-D3(BJ) gave no barrier, and CCSD(T) on r²SCAN+rVV10's paths was 67% too low, so all missed our mark. The highest step of one atom's removal didn't predict the measured activation energies of eight whole etches of Si and SiO₂, and missed our mark. Three of those, all by halogens or their atoms, had a stage for which no path to a stable product was found, and the other five were off by 0.8 eV on average (about 80%). RPBE has no dispersion term, so can put a state that dispersion binds, as it does a large adsorbed molecule, far too high. The methods' agreement is therefore also counted without it. A value “on a cluster” is a hybrid's on the slab, corrected to the named method on a cluster that is cut from it, and so isn't independent of that hybrid's."}]}, {"quantity": "the reaction energy, in eV", "methods_and_checks": [{"for": ["F", "Cl", "I"], "about": "Plane-wave PAW DFT on slabs in the DFT code, with no zero-point terms. A learned potential proposed the structures, r²SCAN+rVV10 converged them, and any other method is a single point on those. For five abstractions of H from silanes and germane by H or Br atoms in the gas, whose measured activation energies are 0.03 to 0.22 eV, r²SCAN+rVV10 and HSE06-D3(BJ) gave no barrier, and CCSD(T) on r²SCAN+rVV10's paths was 67% too low, so all missed our mark. The highest step of one atom's removal didn't predict the measured activation energies of eight whole etches of Si and SiO₂, and missed our mark. Three of those, all by halogens or their atoms, had a stage for which no path to a stable product was found, and the other five were off by 0.8 eV on average (about 80%). RPBE has no dispersion term, so can put a state that dispersion binds, as it does a large adsorbed molecule, far too high. The methods' agreement is therefore also counted without it."}, {"for": ["Br"], "about": "Plane-wave PAW DFT on slabs in the DFT code, with no zero-point terms. A learned potential proposed the structures, r²SCAN+rVV10 converged them, and any other method is a single point on those. For five abstractions of H from silanes and germane by H or Br atoms in the gas, whose measured activation energies are 0.03 to 0.22 eV, r²SCAN+rVV10 and HSE06-D3(BJ) gave no barrier, and CCSD(T) on r²SCAN+rVV10's paths was 67% too low, so all missed our mark. The highest step of one atom's removal didn't predict the measured activation energies of eight whole etches of Si and SiO₂, and missed our mark. Three of those, all by halogens or their atoms, had a stage for which no path to a stable product was found, and the other five were off by 0.8 eV on average (about 80%). RPBE has no dispersion term, so can put a state that dispersion binds, as it does a large adsorbed molecule, far too high. The methods' agreement is therefore also counted without it. A value “on a cluster” is a hybrid's on the slab, corrected to the named method on a cluster that is cut from it, and so isn't independent of that hybrid's."}], "members": [{"member": "F", "note": "Its own record lists a doubt. One of its states has partly filled levels, and so no true spin state. It's to the lowest product found. The path's own is -2.31 eV in r²SCAN+rVV10. r²SCAN+rVV10 chose that product, and in rev-vdW-DF2 and RPBE the record's other one is lower.", "r²SCAN+rVV10": -2.36, "HSE06-D3(BJ)": -2.11, "rev-vdW-DF2": -2.51, "RPBE": -2.63}, {"member": "Cl", "note": "Its own record lists a doubt. One of its states has partly filled levels, and so no true spin state. It's to the lowest product found. The path's own is -0.99 eV in r²SCAN+rVV10. r²SCAN+rVV10 chose that product, and in rev-vdW-DF2 and RPBE the record's other one is lower.", "r²SCAN+rVV10": -1.04, "HSE06-D3(BJ)": -0.74, "rev-vdW-DF2": -1.04, "RPBE": -1.6}, {"member": "Br", "note": "Its own record lists a doubt. One of its states has partly filled levels, and so no true spin state. It's to the lowest product found. The path's own is -0.49 eV in r²SCAN+rVV10. r²SCAN+rVV10 chose that product, and in rev-vdW-DF2 and RPBE the record's other one is lower.", "r²SCAN+rVV10": -0.54, "HSE06-D3(BJ)": -0.17, "rev-vdW-DF2": -0.55, "RPBE": -1.2, "ωB97M-V on a cluster": -0.18}, {"member": "I", "note": "Its own record lists a doubt. A search for the etchant's first reaction there has a record of its own. One of its states has partly filled levels, and so no true spin state. It's to the lowest product found. The path's own is +0.01 eV in r²SCAN+rVV10. r²SCAN+rVV10 chose that product, and in rev-vdW-DF2 and RPBE the record's other one is lower.", "r²SCAN+rVV10": -0.04, "HSE06-D3(BJ)": 0.37, "rev-vdW-DF2": -0.1, "RPBE": -0.86}], "agreement": {"margin": 0.03, "all methods but RPBE and ωB97M-V on a cluster": {"on_each_member's_sign": {"agree": 3, "disagree": 1}, "on_each_pair's_order": {"agree": 6, "disagree": 0}}, "all methods": {"on_each_member's_sign": {"agree": 3, "disagree": 1}, "on_each_pair's_order": {"agree": 6, "disagree": 0}}, "HSE06-D3(BJ) against r²SCAN+rVV10": {"on_each_member's_sign": {"agree": 3, "disagree": 1}, "on_each_pair's_order": {"agree": 6, "disagree": 0}, "mean_difference": 0.333, "mean_absolute_difference_as_percent_of_the_mean_size": 33.4, "mean_absolute_difference_in_changes_between_members_as_percent_of_their_mean_size": 7.4}, "rev-vdW-DF2 against r²SCAN+rVV10": {"on_each_member's_sign": {"agree": 4, "disagree": 0}, "on_each_pair's_order": {"agree": 6, "disagree": 0}, "mean_difference": -0.055, "mean_absolute_difference_as_percent_of_the_mean_size": 5.5, "mean_absolute_difference_in_changes_between_members_as_percent_of_their_mean_size": 6.7}, "RPBE against r²SCAN+rVV10": {"on_each_member's_sign": {"agree": 4, "disagree": 0}, "on_each_pair's_order": {"agree": 6, "disagree": 0}, "mean_difference": -0.578, "mean_absolute_difference_as_percent_of_the_mean_size": 58.0, "mean_absolute_difference_in_changes_between_members_as_percent_of_their_mean_size": 23.5}}}, {"quantity": "the adsorption energy, in eV", "methods_and_checks": [{"for": ["Br"], "about": "Plane-wave PAW DFT on slabs in the DFT code, with no zero-point terms. A learned potential proposed the structures, r²SCAN+rVV10 converged them, and any other method is a single point on those. For five abstractions of H from silanes and germane by H or Br atoms in the gas, whose measured activation energies are 0.03 to 0.22 eV, r²SCAN+rVV10 and HSE06-D3(BJ) gave no barrier, and CCSD(T) on r²SCAN+rVV10's paths was 67% too low, so all missed our mark. The highest step of one atom's removal didn't predict the measured activation energies of eight whole etches of Si and SiO₂, and missed our mark. Three of those, all by halogens or their atoms, had a stage for which no path to a stable product was found, and the other five were off by 0.8 eV on average (about 80%). RPBE has no dispersion term, so can put a state that dispersion binds, as it does a large adsorbed molecule, far too high. The methods' agreement is therefore also counted without it. A value “on a cluster” is a hybrid's on the slab, corrected to the named method on a cluster that is cut from it, and so isn't independent of that hybrid's."}, {"for": ["I"], "about": "Plane-wave PAW DFT on slabs in the DFT code, with no zero-point terms. A learned potential proposed the structures, r²SCAN+rVV10 converged them, and any other method is a single point on those. For five abstractions of H from silanes and germane by H or Br atoms in the gas, whose measured activation energies are 0.03 to 0.22 eV, r²SCAN+rVV10 and HSE06-D3(BJ) gave no barrier, and CCSD(T) on r²SCAN+rVV10's paths was 67% too low, so all missed our mark. The highest step of one atom's removal didn't predict the measured activation energies of eight whole etches of Si and SiO₂, and missed our mark. Three of those, all by halogens or their atoms, had a stage for which no path to a stable product was found, and the other five were off by 0.8 eV on average (about 80%). RPBE has no dispersion term, so can put a state that dispersion binds, as it does a large adsorbed molecule, far too high. The methods' agreement is therefore also counted without it."}], "members": [{"member": "Br", "note": "Its own record lists a doubt. One of its states has partly filled levels, and so no true spin state.", "r²SCAN+rVV10": -0.38, "HSE06-D3(BJ)": -0.33, "rev-vdW-DF2": -0.43, "RPBE": -0.19, "ωB97M-V on a cluster": -0.2}, {"member": "I", "note": "Its own record lists a doubt. In its adsorbed state the radical is partly bonded to one of the atoms that end the surface. A search for the etchant's first reaction there has a record of its own. One of its states has partly filled levels, and so no true spin state.", "r²SCAN+rVV10": -0.76, "HSE06-D3(BJ)": -0.82, "rev-vdW-DF2": -0.85, "RPBE": -0.42}], "agreement": {"margin": 0.03, "all methods but RPBE and ωB97M-V on a cluster": {"on_each_member's_sign": {"agree": 2, "disagree": 0}, "on_each_pair's_order": {"agree": 1, "disagree": 0}}, "all methods": {"on_each_member's_sign": {"agree": 2, "disagree": 0}, "on_each_pair's_order": {"agree": 1, "disagree": 0}}, "HSE06-D3(BJ) against r²SCAN+rVV10": {"on_each_member's_sign": {"agree": 2, "disagree": 0}, "on_each_pair's_order": {"agree": 1, "disagree": 0}, "mean_difference": -0.005, "mean_absolute_difference_as_percent_of_the_mean_size": 9.6, "mean_absolute_difference_in_changes_between_members_as_percent_of_their_mean_size": 28.9}, "rev-vdW-DF2 against r²SCAN+rVV10": {"on_each_member's_sign": {"agree": 2, "disagree": 0}, "on_each_pair's_order": {"agree": 1, "disagree": 0}, "mean_difference": -0.07, "mean_absolute_difference_as_percent_of_the_mean_size": 12.3, "mean_absolute_difference_in_changes_between_members_as_percent_of_their_mean_size": 10.5}, "RPBE against r²SCAN+rVV10": {"on_each_member's_sign": {"agree": 2, "disagree": 0}, "on_each_pair's_order": {"agree": 1, "disagree": 0}, "mean_difference": 0.265, "mean_absolute_difference_as_percent_of_the_mean_size": 46.5, "mean_absolute_difference_in_changes_between_members_as_percent_of_their_mean_size": 39.5}}}]}